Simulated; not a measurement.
{"formula": "KLuS2", "space_group": "R-3m", "property": "surface energy and band edges", "of": {"face": "(1 0 -1 1)", "termination": "half a plane of K, with S at 0.79 Å beneath it as cut"}, "method": {"name": "r²SCAN on a slab, with HSE06 for the band edges that are marked so", "program": "dft", "known_error": "In our tests on ten faces, ionisation energies were on average 0.4 eV off in HSE06 and 0.8 in r²SCAN, and up to 1.1 and 1.7 too low (MgO), and seven faces' affinities 0.3 and 0.4 eV off on average, and up to 0.9 and 1.2; the surface energy is untested."}, "notes": ["The cut leaves half of one plane on each side, and a face that ends in a whole plane can have very different values.", "The cut breaks 10.3 K–S (3.17 Å) and 6.8 Lu–S (2.71 Å) bonds per nm², for the two new faces together.", "The slab is bare and stoichiometric. A learned potential (PET-OMat) chose its cut and starting positions, from which r²SCAN relaxed it, with its middle held. A reconstruction may have been missed.", "The remaining notes are on the crystal's structure and ground state.", "The gap in r²SCAN is typically 20 to 30% too narrow, by our tests."], "values": {"surface_energy_J_per_m2": 0.64, "ionisation_energy_eV": 4.57, "electron_affinity_eV": 1.87, "ionisation_energy_hse06_eV": 4.95, "electron_affinity_hse06_eV": 1.63, "gap_at_face_eV": 2.7, "tensile_surface_stress_averaged_over_directions_N_per_m": 0.5, "outer_atoms_move_out_from_slab_middle_A": {"K": 0.19}}, "structure": {"cell": {"a": 3.952, "c": 21.904}, "sites": [["K", "3a", 0, 0, 0], ["Lu", "3b", 0, 0, 0.5], ["S", "6c", 0, 0, 0.2331]], "relaxed_in": "r²SCAN", "starting_structure": "a measured one from the Crystallography Open Database", "slab": {"atoms": 56, "thickness_A": 23.7, "surface_cell": {"a": 7.65, "b": 7.9, "gamma": 75.0}}}, "ground_state": {"method": "r²SCAN", "program": "dft", "energy_above_hull_meV_per_atom": 0, "magnetic_order": "none"}, "run_times": {"this_property": ["The learned potential PET-OMat, first guess at the structure, which DFT may not use (4 atoms): 8 s on 4 vCPUs (AMD EPYC).", "The learned potential PET-OMat, screening and relaxations of candidate slabs, 3 runs (at most 128 atoms): from 32 s (1 face) to 2.1 min (13 faces) on 16 vCPUs, summing to 3.2 min.", "r²SCAN relaxation in a fixed cell, 6 runs (cell with vacuum): from 7 s (16 atoms, 15 k-points, 5 steps) to 49 s (56 atoms, 9 k-points, 2 steps) on 16 vCPUs, summing to 2.2 min.", "r²SCAN single point, 8 runs: from 8 s (8 atoms, 72 k-points) to 32 s (24 atoms, 18 k-points, cell with vacuum) on 4 vCPUs, summing to 2.5 min.", "r²SCAN single point, 4 runs (cell with vacuum): from 9 s (40 atoms, 4 k-points) to 39 s (56 atoms, 9 k-points) on 16 vCPUs, summing to 85 s.", "r²SCAN single point with band energies, 3 runs (cell with vacuum): from 20 s (28 atoms, 18 k-points, bands at 26 k-points) to 84 s (56 atoms, 9 k-points, bands at 20 k-points) on 16 vCPUs, summing to 2.2 min.", "r²SCAN single point with band energies, 2 runs (4 atoms, bands at 1 k-point): 4 s (81 k-points) and 5 s (108 k-points) on 4 vCPUs.", "HSE06 single point with band energies (4 atoms, 108 k-points, bands at 2 k-points): 10 s on 16 vCPUs (Intel Xeon).", "HSE06 single point, 3 runs (cell with vacuum): from 19 s (16 atoms, 8 k-points) to 1.9 min (40 atoms, 4 k-points) on 16 vCPUs, summing to 2.6 min.", "Together these used 3.4 vCPU-hours.", "These runs were for 3 cuts of its faces together."]}}